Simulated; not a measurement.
{"formula": "CuFeSe2", "space_group": "P-42m", "property": "relaxed structure and ground state", "method": {"name": "BEEF-vdW", "program": "VASP 6.6.1", "in_general": "The crystal is relaxed with density functional theory in VASP, a plane-wave PAW code, using BEEF-vdW, a nonlocal van der Waals functional that was trained on molecules, solids and surfaces, with spin. DFT starts from a learned potential's guess (PET-MAD or PET-OMat) where that lies near the starting structure, and from the starting structure too where the guess goes far. A few collinear magnetic orders are tried wherever a moment survives, and the relaxation keeps the starting symmetry unless such an order lowers it. All this is at 0 K, for perfectly ordered crystals, without zero-point energy, spin–orbit coupling or a Hubbard U. VASP gives the energies, forces and stresses, and our own optimiser moves the atoms and the cell, with the stress corrected for the finite cutoff.", "caveats": ["X-rays barely tell Cu from Fe. Here Fe is on two sites in equal numbers, as Mössbauer spectra show. The structure was published in P-42c, but lies within 0.1 Å of one in P-42m with half the cell."]}, "caution": "Some of these results are doubtful; see the notes after them.", "structure": {"cell": {"a": 5.653, "c": 5.576}, "sites": [["Cu", "2e", 0.5, 0, 0], ["Fe", "1a", 0, 0, 0], ["Fe", "1c", 0, 0, 0.5], ["Se", "4n", 0.2451, 0.2451, 0.2568]], "relaxed_in": "BEEF-vdW", "starting_structure": "a guess, made by exchanging Cu and Fe in an entry of the Crystallography Open Database", "before_relaxation": {"space_group": "P-42c", "cell": {"a": 5.53, "c": 11.049}, "sites": [["Fe", "2a", 0, 0, 0.25], ["Fe", "2e", 0, 0, 0], ["Cu", "4m", 0, 0.5, 0.0001], ["Se", "8n", 0.2487, 0.2597, 0.1254]]}}, "values": {"volume_Å3_per_atom": 22.28, "density_g_per_cm3": 5.17, "formation_energy_eV_per_atom": -0.282, "band_gap_eV": 0.17, "least_direct_gap_eV": 0.48, "magnetic_order": "antiferromagnetic", "net_spin_moment_μB_per_formula_unit": 0.0, "largest_atomic_spin_moment_μB": 2.98}, "notes_on_the_results": {"notes": ["Relaxed CuFeSe₂: space group P-42m, 8 atoms in the primitive cell, 22.28 Å³ per atom, 5.17 g/cm³", "The crystal began in space group P-42c with 16 atoms in the primitive cell, and ended within 0.03 Å of this higher symmetry.", "Neighbours: Cu has 4 Se at 2.46 Å and 2 Fe at 2.83 Å [CuSe₄ tetrahedron]. Fe1 has 4 Se at 2.43 Å, 2 Fe at 2.79 Å and 4 Cu at 2.83 Å [FeSe₄ tetrahedron]. Fe2 has 4 Se at 2.38 Å and 2 Fe at 2.79 Å [FeSe₄ tetrahedron]. Se has 2 Fe at 2.38 and 2.43 Å and 2 Cu at 2.46 Å. The shortest Cu–Cu distance is 4.00 Å.", "DFT ends in this structure both from the starting structure and from a learned potential's guess.", "Formation energy: −0.282 eV per atom, from fcc Cu (space group Fm-3m), ferromagnetic bcc Fe (space group Im-3m) and trigonal Se (space group P3_121).", "Magnetism: undecided, since the states that were compared may fill their orbitals differently. The results here are for the one that ends lowest, which is antiferromagnetic, with no net moment. Spins are opposed in all of the Fe1–Fe2 pairs at 2.79 Å. The spins form alternating (102) layers, 2.5 Å apart. The moments within atomic spheres, whose radii are about 0.4 of each atom's shortest bond and so grow with it, are Fe2 ±2.98; Fe1 ±2.92; Cu ±0.04 and 0.00 μB.", "This is the lowest state found from 12 collinear starts. On the structure relaxed from parallel spins, rougher runs with fewer k-points give the states these energies in meV per Fe, by the share of pairs that are opposed: this order (all of Fe1–Fe2 at 2.76 Å, none of Fe2–Fe2 at 5.52 Å and half at 5.66 Å), −335; all of Fe1–Fe2 at 2.76 Å, none of Fe2–Fe2 at 5.52 Å and all at 5.66 Å, −331; all of Fe1–Fe2 at 2.76 Å, none of Fe2–Fe2 at 5.52 Å and none at 5.66 Å, −330; parallel, 0. With each relaxed and with the full k-points, this state lies 340 meV per Fe below parallel spins. The list leaves out further states, from −151 up.", "This order drops a symmetry axis through the Fe ions, whose partly filled d level can then take a filling of its orbitals that parallel spins may have missed. So its difference from parallel spins may not be a coupling of the spins and isn't counted as one, and the order is in doubt.", "Band gap (BEEF-vdW): 0.17 eV, indirect. The least direct gap is 0.48 eV. That is in the zone of the magnetic cell, which is twice as large as the crystal's primitive cell and folds its bands."], "on_the_method": {"caveats": ["This order drops a symmetry axis through the Fe ions, whose partly filled d level can then take a filling of its orbitals that parallel spins may have missed. So its difference from parallel spins may not be a coupling of the spins and isn't counted as one, and the order is in doubt."]}}, "run_times": {"this_calculation": ["The learned potential PET-OMat, first guess at the structure, which DFT may not use (16 atoms): 8 s on 4 vCPUs (Intel Xeon).", "VASP, BEEF-vdW single point, 17 runs: from 53 s (16 atoms, 64 k-points, light settings) to 15 min (32 atoms, 32 k-points, spin-polarised, light settings) on 32 vCPUs, summing to 1.8 h.", "The learned potential PET-OMat, finite-difference Hessian to precondition DFT's relaxation, 9 runs: from 7 s to 12 s (both of those: 16 atoms) on 4 vCPUs, summing to 89 s.", "VASP, BEEF-vdW relaxation, 9 runs: from 9.8 min (16 atoms, 64 k-points, 10 steps) to 74 min (32 atoms, 64 k-points, spin-polarised, 5 steps) on 32 vCPUs, summing to 4.0 h.", "VASP, BEEF-vdW single point with band energies (16 atoms, 64 k-points, bands at 106 k-points, spin-polarised): 11 min on 32 vCPUs (Intel Xeon).", "Together these used 192 vCPU-hours."]}}